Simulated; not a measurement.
{"formula": "Sc3Pd2Au2", "space_group": "C2/m", "property": "electric field gradients and quadrupole couplings", "method": {"name": "r²SCAN", "program": "our DFT code", "known_error": "These runs use's own PAW data, which differ from the ground state's."}, "notes": ["The gradients are for atoms at rest. Vzz is the tensor's principal value of largest size. A coupling is the size of eQVzz/h, for the isotope's tabulated quadrupole moment Q (Stone, IAEA, INDC(NDS)-0833, 2021). A site's number counts its element's sites in the structure's order.", "Spin–orbit coupling is left out, which can move the gradients at and beside Au. In our tests it moved some heavy elements' by next to nothing, and Bi's in Bi₂Se₃ by over half."], "caution": "Some of these results are doubtful; see the notes after them.", "structure": {"cell": {"a": 9.024, "b": 4.275, "c": 6.694, "beta": 101.57}, "sites": [["Sc", "2a", 0, 0, 0], ["Sc", "4i", 0.3941, 0, 0.2996], ["Pd", "4i", 0.1316, 0, 0.4264], ["Au", "4i", 0.3081, 0, 0.864]], "relaxed_in": "r²SCAN", "starting_structure": "a calculated one from the Alexandria database"}, "values": {"sites": {"Sc1": {"Vzz_1e21_V_per_m2": 3.16, "asymmetry": 0.09, "isotope": "45Sc", "quadrupole_coupling_size_MHz": 16.8, "highest_NQR_line_MHz": 3.6}, "Sc2": {"Vzz_1e21_V_per_m2": 1.19, "asymmetry": 0.22, "isotope": "45Sc", "quadrupole_coupling_size_MHz": 6.33, "highest_NQR_line_MHz": 1.35}, "Pd": {"Vzz_1e21_V_per_m2": -1.84, "asymmetry": 0.09, "isotope": "105Pd", "quadrupole_coupling_size_MHz": 29.4, "highest_NQR_line_MHz": 8.81}, "Au": {"Vzz_1e21_V_per_m2": -9.67, "asymmetry": 0.7, "Vzz_axis": "at 89° to its shortest bond (to Sc)", "isotope": "197Au", "quadrupole_coupling_size_MHz": 128, "highest_NQR_line_MHz": 69.0}}}, "ground_state": {"method": "r²SCAN", "program": "our DFT code", "energy_above_hull_meV_per_atom": 93, "magnetic_order": "none"}, "notes_on_the_results": {"notes": ["By Löwdin's projections in our DFT code, Au's d orbitals hold 9.59 electrons, and dxy + dx²−y² − (dxz + dyz)/2 − dz² is −0.01, with z along the axis of Vzz. These counts move charge from anions to cations, so they compare only between sites with like neighbours, and to about 0.03 electron. A positive imbalance makes Vzz more positive, but uneven p orbitals, which aren't counted, often outweigh it.", "The gradient at Pd is what is left of large parts that cancel. In our repeats of gradients over 0.3 × 10²¹ V/m² that passed our other checks, our DFT code's and VASP's sizes differed by over a quarter at 3 of 36 sites of Pd.", "The gradient at Au is less sure than the known error says. Those of linear gold(I) were 11 to 38% too small, and those of square-planar gold(III) up to 1.9 mm/s off, most of all where the measured one is near zero.", "At Sc1, Sc2 and Pd, a coarser mesh of k-points may change the gradient by up to a quarter, or by 0.04 × 10²¹ V/m² where it is small."]}, "run_times": {"this_property": ["Our DFT code, r²SCAN single point with electric field gradients (7 atoms, 3,402 k-points): 87 s on 16 vCPUs (Intel Xeon).", "Our DFT code, r²SCAN single point with electric field gradients on a coarser k-mesh as a check (7 atoms, 1,600 k-points): 1.9 min on 4 vCPUs (Intel Xeon).", "Our DFT code, r²SCAN single point (7 atoms, 784 k-points): 15 s on 16 vCPUs (Intel Xeon).", "Together these used 35 vCPU-minutes."]}}